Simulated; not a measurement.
{"formula": "LiNb3O8", "space_group": "P2_1/c", "property": "the electronic and static permittivities, Born charges and optical vibrations at Γ", "method": {"name": "the dielectric response, starting from the crystal as relaxed in revPBE", "program": "our DFT code", "run_in": "revPBE", "as_run": ["Our DFT code calculated the response to a field and the vibrations at Γ by perturbation theory in revPBE, for the relaxed crystal. The k-mesh may be coarse for the vibrations. It wasn't refined further, since a small error in their forces would change the static permittivity by under 4%."], "by_quantity": ["birefringence: revPBE, of the electrons alone, at long wavelengths; in size", "refractive index: revPBE, of the electrons alone, at long wavelengths"], "in_general": "Perturbation theory gives the electronic permittivity and, except in most magnets, the Born charges. Where it can't take the ground state's functional, another stands in. Harmonic vibrations give the ions' part. Against measurements, r²SCAN's electronic permittivity was typically 5% off (HSE06's 2%), at worst 31% high or 66% low, and the top frequency 3%. Across 120 crystals, r²SCAN's static permittivity was typically 4% off below 20, and 21% above. Our DFT code gives the electrons' response and force constants. A repeat uses VASP. Our own scripts take slopes where runs give only forces or Berry phases, impose symmetry and sum rules, find the modes, and apply Gonze and Lee's formulas."}, "notes": ["Our DFT code calculated the response to a field and the vibrations at Γ by perturbation theory in revPBE, for the relaxed crystal. The k-mesh may be coarse for the vibrations. It wasn't refined further, since a small error in their forces would change the static permittivity by under 4%."], "structure": {"cell": {"a": 7.666, "b": 5.098, "c": 15.66, "beta": 106.64}, "sites": [["Li", "4e", 0.2243, 0.2402, 0.0733], ["Nb", "4e", 0.0181, 0.7346, 0.1659], ["Nb", "4e", 0.2533, 0.7384, 0.4251], ["Nb", "4e", 0.4934, 0.2258, 0.3316], ["O", "4e", -0.0069, 0.0523, 0.0991], ["O", "4e", 0.0797, 0.5879, 0.781], ["O", "4e", 0.1463, 0.0572, 0.4475], ["O", "4e", 0.2333, 0.6021, 0.1543], ["O", "4e", 0.2886, 0.0846, 0.8461], ["O", "4e", 0.3493, 0.608, 0.5375], ["O", "4e", 0.4182, 0.0641, 0.221], ["O", "4e", 0.4577, 0.579, 0.8984]], "relaxed_in": "revPBE", "starting_structure": "a measured one from the Crystallography Open Database"}, "values": {"electronic_permittivity": 5.35, "static_permittivity": 39.3, "refractive_index": 2.314, "birefringence": 0.136, "lowest_optical_vibration_at_Γ_in_cm⁻¹": 58, "highest_vibration_at_Γ_without_the_longitudinal_shift_in_cm⁻¹": 869, "highest_vibration_at_Γ_with_the_longitudinal_shift_in_cm⁻¹": 873}, "notes_on_the_results": {"notes": ["Electronic permittivity ε∞, with the ions held: 5.63 along b, and from 5.01 to 5.42 in the plane of a and c, with a mean of 5.35. Well below the gap and above the vibrations, the mean gives a refractive index of 2.314, and the birefringence is 0.136.", "Born charges in e, as means over directions, with their range over an element's sites: Li +1.38, Nb +6.13 to +7.20, O −2.77 to −2.45.", "Static permittivity, with the ions free and the cell held: 43.5 along b, and from 26.5 to 48.1 in the plane of a and c, with a mean of 39.3. Of the 34.0 that the ions add to the mean, 4.79 comes from the vibration at 71 cm⁻¹ (kinetic energy 87% Nb and 11% O) and 2.86 from that at 214 cm⁻¹ (64% O and 28% Nb). The polar vibrations' mean frequency, weighted by what each adds and taken over inverse squares, is 140 cm⁻¹.", "Optical vibrations at Γ, without the longitudinal shift, run from 58 to 869 cm⁻¹, and number 141. The lowest one's kinetic energy is 73% Nb and 27% O, and the highest one's 94% O. With the field that a long polar wave brings, the highest frequency in any direction is 873 cm⁻¹."]}, "run_times": {"this_calculation": ["Our DFT code, revPBE DFPT Γ-point phonons, permittivity and Born charges with their ground state (48 atoms, 18 k-points, 18-point k-mesh for the density and further k-points of its own for the field's response): 3.4 min on 16 vCPUs (AMD EPYC)."]}}